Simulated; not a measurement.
{"formula": "SrLa2AlO", "space_group": "P4/mmm", "property": "relaxed structure and formation energy", "method": {"name": "r²SCAN+rVV10", "program": "dft"}, "notes": ["A learned potential took the relaxation's first steps, and DFT finished it. No distortion of lower symmetry was looked for, except any that an order of spins or orbitals brings, so the crystal may be unstable against one.", "The hull is built from a list of measured and predicted phases of these elements, in the same method. Most of those were relaxed by a learned potential and then loosely by DFT, which in a few left the potential's cell as it was.", "The states at the Fermi level are averaged over about 0.1 eV.", "Our list of phases has no other structure of this formula, so none was compared."], "structure": {"cell": {"a": 5.045, "c": 5.056}, "sites": [["Sr", "1a", 0, 0, 0], ["La", "2e", 0, 0.5, 0.5], ["Al", "1c", 0.5, 0.5, 0], ["O", "1b", 0, 0, 0.5]], "relaxed_in": "r²SCAN+rVV10", "before_relaxation": {"source": "a calculated one from the Alexandria database", "space_group": "P4/mmm", "cell": {"a": 5.059, "c": 5.113}, "sites": [["Sr", "1a", 0, 0, 0], ["La", "2e", 0, 0.5, 0.5], ["Al", "1c", 0.5, 0.5, 0], ["O", "1b", 0, 0, 0.5]]}}, "values": {"formation_energy_eV_per_atom": -1.404, "energy_above_hull_meV_per_atom": 42, "cohesive_energy_eV_per_atom": 4.8, "band_gap_eV": 0.0, "states_at_fermi_level_per_eV_per_atom": 0.4, "unenhanced_sommerfeld_coefficient_mJ_per_K2_per_mol_of_atoms": 0.94, "density_g_per_cm3": 5.27, "volume_Å3_per_atom": 25.73, "magnetic_order": "none", "dimensions_of_bonding": 3, "is_polar": false, "nearest_neighbours_Å": {"La–O": 2.52, "Sr–O": 2.53, "Sr–Al": 3.57}, "neighbours": {"Sr": "2 O at 2.53 Å (180° apart), 4 Al at 3.57 Å and 8 La at 3.57 Å", "La": "2 O at 2.52 Å (180° apart), 4 La at 3.57 Å, 4 Sr at 3.57 Å and 4 Al at 3.57 Å", "Al": "4 Sr at 3.57 Å and 8 La at 3.57 Å [cuboctahedron]", "O": "4 La at 2.52 Å and 2 Sr at 2.53 Å [OLa₄Sr₂ octahedron]"}, "lowest_mixture_of_other_formulas": [{"formula": "LaAl", "space_group": "Cmcm", "share_of_atoms": 0.3, "formation_energy_eV_per_atom": -0.467, "structure_is_from": "the Materials Project"}, {"formula": "La2O3", "space_group": "P-3m1", "share_of_atoms": 0.25, "formation_energy_eV_per_atom": -3.738, "structure_is_from": "the Materials Project"}, {"formula": "La3AlO", "space_group": "Pm-3m", "share_of_atoms": 0.25, "formation_energy_eV_per_atom": -1.486, "structure_is_from": "the Materials Project"}, {"formula": "Sr", "share_of_atoms": 0.2}], "energy_above_that_mixture_meV_per_atom": 42}, "notes_on_the_results": {"notes": ["The formation energy is relative to fcc Sr (ferromagnetic in r²SCAN+rVV10, unlike the real metal; the moments lower that metal by about 8 meV per Sr atom), double hcp La, fcc Al and O₂ molecules.", "No lower state came from starting with parallel or opposed spins."], "on_the_method": {"known_error": "On compounds with a large volume per atom in our tests, it missed measured formation enthalpies by 0.06 eV per atom and volumes by 1.7% on average. Its competing phases and elements may have used any of our builds. Put on one zero, their energies agreed within 0.13 meV per atom in nine of ten, but about one magnetic run in fifty ended in another state."}}, "run_times": {"relaxation_and_ground_state": ["The learned potential PET-MAD, first guess at the structure, which DFT may not use (5 atoms): 15 s on 4 vCPUs (AMD EPYC).", "r²SCAN+rVV10 single point, 10 runs: from 5 s (5 atoms, 250 k-points, light settings) to 15 s (10 atoms, 128 k-points, spin-polarised, light settings) on 4 vCPUs, summing to 98 s.", "r²SCAN+rVV10 single point, 2 runs (10 atoms, spin-polarised, light settings): 7 s (5×5×5 k-mesh) and 8 s (128 k-points) on 16 vCPUs.", "r²SCAN+rVV10 relaxation (5 atoms, 288 k-points, 3 steps): 9 s on 4 vCPUs (Intel Xeon).", "r²SCAN+rVV10 single point with band energies (5 atoms, 320 k-points, bands at 168 k-points): 11 s on 4 vCPUs (AMD EPYC).", "Together these used 13 vCPU-minutes."]}}